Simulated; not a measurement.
{"formula": "Mg4Zn5", "space_group": "I4/mmm", "property": "Bader charges", "method": {"name": "r²SCAN, with Bader's analysis of the density", "program": "our DFT code", "known_error": "In our tests on over 100 crystals, our DFT code's and VASP's mean charges of an element differed by 0.01 e in the median, and by about 0.3 e at most, in perchlorates, where our DFT code's match a calculation with all the electrons."}, "notes": ["Sites are numbered by element in the order of the structure's list, and are given only where an element's atoms differ by 0.05 e or more.", "A Bader charge is not an oxidation state: in a salt it's usually smaller, and in an alloy it also counts how the atoms share the space.", "Our own script averages the atoms' charges, and gives any maximum of the density on a bond between two like atoms of a non-metal or metalloid to those atoms.", "Electrons between the atoms, as in an electride, count as an atom's unless the density has a maximum there."], "caution": "Some of these results are doubtful; see the notes after them.", "values": {"mean_charges_e": {"Mg": null, "Zn": -0.94}, "charges_of_unlike_sites_e": {"Zn1": -0.7, "Zn2": -1.0}, "mean_basin_volumes_Å3": {"Mg": 7.9, "Zn": 23.2}, "electrons_outside_the_atoms_per_formula_unit": null}, "structure": {"cell": {"a": 8.658, "c": 4.144}, "sites": [["Mg", "8i", 0.3148, 0, 0], ["Zn", "2a", 0, 0, 0], ["Zn", "8h", 0.3432, 0.3432, 0]], "relaxed_in": "r²SCAN", "starting_structure": "a calculated one from the Alexandria database"}, "ground_state": {"method": "r²SCAN", "program": "our DFT code", "energy_above_hull_meV_per_atom": 112, "magnetic_order": "none"}, "notes_on_the_results": {"notes": ["The density has maxima away from the nuclei, whose 0.82 electrons per formula unit belong to no atom.", "Some are so faint that a small change of the density could remove them. Mg has +1.38 e with them and about +1.18 without, so its charge is not settled.", "The basins leave out 5% of the cell, where the density is under 0.001 electrons per bohr³ or belongs to no atom."]}, "run_times": {"this_property": ["Our DFT code, r²SCAN single point with Bader charges (9 atoms, 648 k-points): 25 s on 4 vCPUs (Intel Xeon)."]}}